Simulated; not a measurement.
{"formula": "Ba3Pb2PaO9", "space_group": "P-3m1", "property": "orbital make-up of the electronic states", "method": {"name": "r²SCAN, with Löwdin's projections of the states", "program": "our DFT code", "known_error": "In our tests on 61 crystals, our DFT code and VASP agreed within 0.05 eV on a centre and 1 point on a share nine times in ten, but another choice of orbitals often changes a share by 10 to 60% of itself, and typically moves a centre by 0.1 eV, or by 0.3 for an early metal's d and 0.7 for a metal's p."}, "notes": ["Our DFT code projects the states on free atoms' orbitals, made orthogonal by Löwdin's method, and our own script averages over energy, so counts and shares are approximate.", "A shell's centre is the mean energy of the middle 80% of its filled states, over all its element's atoms, and its marks are the means around their 10% and 90% points. Its count includes its share of the bonds, so a formally empty shell has one too.", "What a shell has below the lowest energy that is counted, as in the 2s bands of N, O and F, is left out, so its count can be short.", "Energies are from the Fermi level, and states are counted down to −12 eV, or −17 for Ba 5p and Pb 6s. A shell may have gaps between its marks, so its centre is a mean and needn't be a level. Weight in a distant band can pull a mark far out, and the centre too.", "In reality the 5f states of Pa are much changed by spin–orbit coupling and by correlation, which are left out, so their figures are only a rough guide.", "Densities of states are of both spins, and are converged to about 5%, except beside narrow peaks and in dips. Those at the Fermi level are averaged over about 0.1 eV, so beside a steep edge they take in its tail.", "The rest of the states lies in shells that aren't named, such as most elements' outer s, or in no orbital, as between the atoms. Most metals' empty p shells aren't projected on, so their neighbours' counts and shares take in part of that weight.", "The empty d shell of Ba is projected on for the shares, and not for the counts.", "The d shells of Ba and Pa are wide enough to take in part of the neighbours' states, so their weight in the filled states and at the Fermi level can be too high.", "These states are calculated without spin–orbit coupling, which would split Ba 5p and Pb 6p.", "The remaining notes are on the crystal's structure and ground state.", "Few compounds of Pa have been made, so a missing competing phase is likelier than usual."], "structure": {"cell": {"a": 6.199, "c": 7.615}, "sites": [["Ba", "1a", 0, 0, 0], ["Ba", "2d", "1/3", "2/3", 0.3109], ["Pb", "2d", "1/3", "2/3", 0.8338], ["Pa", "1b", 0, 0, 0.5], ["O", "3e", 0.5, 0, 0], ["O", "6i", 0.1644, 0.8356, 0.6621]], "relaxed_in": "r²SCAN", "starting_structure": "a calculated one from the Alexandria database"}, "values": {"filled_shells": {"Ba 5p": {"electrons_per_atom": 5.9, "centre_eV": -13.55, "lower_mark_eV": -13.7, "upper_mark_eV": -13.4}, "Pb 6s": {"electrons_per_atom": 1.1, "centre_eV": -7.92, "lower_mark_eV": -10.0, "upper_mark_eV": -1.1}, "Pb 6p": {"electrons_per_atom": 0.9, "centre_eV": -5.2, "lower_mark_eV": -6.3, "upper_mark_eV": -3.4}, "Pa 6d": {"electrons_per_atom": 1.7, "centre_eV": -5.01, "lower_mark_eV": -5.8, "upper_mark_eV": -4.2}, "Pa 5f": {"electrons_per_atom": 1.6, "centre_eV": -3.87, "lower_mark_eV": -4.9, "upper_mark_eV": -2.2}, "O 2p": {"electrons_per_atom": 4.9, "centre_eV": -3.86, "lower_mark_eV": -5.8, "upper_mark_eV": -2.7}}, "states_at_the_fermi_level_per_eV_per_atom": 0.13, "mean_states_per_eV_per_atom_in_ranges_from_the_fermi_level": {"−1.5 to 0 eV": 0.045, "−0.3 to 0 eV": 0.099, "0 to 0.3 eV": 0.14, "0 to 1.5 eV": 0.1}, "shares_at_the_fermi_level_percent": {"O 2p": 40, "Pb 6s": 33, "Pa 5f": 9, "Pb 6p": 4, "Pa 6d": 3, "the rest": 11}, "states_at_the_fermi_level_per_eV_per_atom_of_its_element": {"Ba 5d": 0.002, "Pb 6s": 0.32, "Pb 6p": 0.036, "Pa 6d": 0.056, "Pa 5f": 0.17, "O 2p": 0.087}}, "ground_state": {"method": "r²SCAN", "program": "our DFT code", "energy_above_hull_meV_per_atom": 37, "magnetic_order": "none"}, "notes_on_the_results": {"notes": ["Within 1.5 eV of the Fermi level the density of states, per eV and atom and averaged over about 0.1 eV, is highest (0.58) at the upper end of that range. Unaveraged, it is under 0.002, as in a gap or a very light band, from about −2.23 to −1.23 eV.", "The remaining notes are on the crystal's structure and ground state.", "The ground state's Fermi level lies about 1.3 eV above a gap of about 1.0 eV, with 1 electron between them for every 15 atoms."]}, "run_times": {"this_property": ["Our DFT code, r²SCAN single point with density of states, 2 runs (15 atoms, 245 k-points, 1,296-point k-mesh for the density of states): 41 to 45 s each on 16 vCPUs (Intel Xeon).", "Of these, the runs added for the analysis of the shells (methods run: r²SCAN) used 11 vCPU-minutes.", "Of these, the runs added for the analysis of the Fermi level (methods run: r²SCAN) used 12 vCPU-minutes.", "A calculation may also rest on runs that weren't added for it."]}}